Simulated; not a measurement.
{"series": "Rh through openings in monolayer 1H-NbS₂", "what_changes": "the opening", "about": "These values are gathered from the members' own records, and the series may have further members that aren't given here. A pair of members is compared in the methods that have both. The methods disagree on it if two put it in opposite orders, each by more than any stated margin, and it's otherwise too close to tell if one is within that margin. Signs are counted likewise. A percentage is null where the mean size is within the margin. Agreement between methods doesn't show that they're right.", "quantities": [{"quantity": "the barrier for one neutral atom to pass through, from where it lands on the upper face (0 where it falls into the opening; a low one can hide a deep trap, as it leaves out the energy to get away), in eV", "methods_and_checks": ["Plane-wave PAW DFT in our DFT code, on a neutral, free-standing sheet. r²SCAN+rVV10 (in TaS₂ and NbS₂, rev-vdW-DF2) relaxed the minima and paths, which the learned potential PET-MAD-S 1.6 proposed, and the other functionals are single points at its structures. The barriers are unchecked, as we found no measured one for a metal's passage through a known opening. Against related measurements, mostly on supported sheets or bulk crystals, r²SCAN+rVV10 missed two of our marks. Taking a top under the free atom's energy plus 0.3 eV as passable, it gave 4 of 5 reported outcomes (3 of them inferred with DFT's help), but not the only one that was blocked, Au at bilayer silica. For K on graphene it gave a binding 46% (0.46 eV) stronger, and a height just over 7% lower, than those on graphite, against marks of 25% and 7%. It met our marks on 6 bond lengths in graphene's holes (1.2% off on average; 4 are EXAFS fits of N-doped carbon powders) and on adatoms' sites and magnetism (5 of 6 right, but not Co's site). The search can miss a lower path or minimum. A second one, with other random starts and twice the effort, moved 5 of 58 random cases' barriers by over 0.1 eV: one down by 0.4 eV (53%), and four up by 8 to 14%. Another learned potential led DFT to a barrier over 0.1 eV lower in 2 of 27 (by 4 to 5%), and to such a deeper minimum in 1 of 28 (by 7% of its binding). Cells about twice as large moved 10 barriers by 0.05 eV on average (1.5% of their mean, but 45% of the smallest), and their binding energies by up to 7%, though the cases that depend most on the k-mesh weren't among them. In 4 cases VASP, on the same structures, differed by up to 0.02 eV in the barrier (at most 8%) and up to 0.13 eV in the binding energy (29% of that one)."], "members": [{"member": "no defect", "rev-vdW-DF2": 2.12, "r²SCAN+rVV10": 2.37, "RPBE": 2.3}, {"member": "one S vacancy in the upper face", "note": "A trap lies on the path, out of which the atom has to climb about 1.7 eV in rev-vdW-DF2, more than the barrier from above. On the way from below the atom meets a trap, out of which it has to climb about 1.7 eV in rev-vdW-DF2, more than the barrier from that side.", "rev-vdW-DF2": 1.41, "r²SCAN+rVV10": 1.64, "RPBE": 1.38}, {"member": "two S vacancies, one in each face and as close as they can be", "rev-vdW-DF2": 1.56, "r²SCAN+rVV10": 1.69, "RPBE": 1.76}], "agreement": {"margin": 0.1, "all methods": {"on_each_member's_sign": {"agree": 3, "disagree": 0}, "on_each_pair's_order": {"agree": 2, "disagree": 0, "too_close_to_tell": 1}}, "r²SCAN+rVV10 against rev-vdW-DF2": {"on_each_member's_sign": {"agree": 3, "disagree": 0}, "on_each_pair's_order": {"agree": 2, "disagree": 0, "too_close_to_tell": 1}, "mean_difference": 0.203, "mean_absolute_difference_as_percent_of_the_mean_size": 12.0, "mean_absolute_difference_in_changes_between_members_as_percent_of_their_mean_size": 16.9}, "RPBE against rev-vdW-DF2": {"on_each_member's_sign": {"agree": 3, "disagree": 0}, "on_each_pair's_order": {"agree": 3, "disagree": 0}, "mean_difference": 0.117, "mean_absolute_difference_as_percent_of_the_mean_size": 8.1, "mean_absolute_difference_in_changes_between_members_as_percent_of_their_mean_size": 32.4}}}, {"quantity": "the atom's binding energy in the deepest minimum that was found at the opening with the sheet's atoms in their places, from the free atom (positive where it binds), in eV", "methods_and_checks": ["Plane-wave PAW DFT in our DFT code, on a neutral, free-standing sheet. r²SCAN+rVV10 (in TaS₂ and NbS₂, rev-vdW-DF2) relaxed the minima and paths, which the learned potential PET-MAD-S 1.6 proposed, and the other functionals are single points at its structures. The barriers are unchecked, as we found no measured one for a metal's passage through a known opening. Against related measurements, mostly on supported sheets or bulk crystals, r²SCAN+rVV10 missed two of our marks. Taking a top under the free atom's energy plus 0.3 eV as passable, it gave 4 of 5 reported outcomes (3 of them inferred with DFT's help), but not the only one that was blocked, Au at bilayer silica. For K on graphene it gave a binding 46% (0.46 eV) stronger, and a height just over 7% lower, than those on graphite, against marks of 25% and 7%. It met our marks on 6 bond lengths in graphene's holes (1.2% off on average; 4 are EXAFS fits of N-doped carbon powders) and on adatoms' sites and magnetism (5 of 6 right, but not Co's site). The search can miss a lower path or minimum. A second one, with other random starts and twice the effort, moved 5 of 58 random cases' barriers by over 0.1 eV: one down by 0.4 eV (53%), and four up by 8 to 14%. Another learned potential led DFT to a barrier over 0.1 eV lower in 2 of 27 (by 4 to 5%), and to such a deeper minimum in 1 of 28 (by 7% of its binding). Cells about twice as large moved 10 barriers by 0.05 eV on average (1.5% of their mean, but 45% of the smallest), and their binding energies by up to 7%, though the cases that depend most on the k-mesh weren't among them. In 4 cases VASP, on the same structures, differed by up to 0.02 eV in the barrier (at most 8%) and up to 0.13 eV in the binding energy (29% of that one)."], "members": [{"member": "no defect", "rev-vdW-DF2": 5.47, "r²SCAN+rVV10": 4.79, "RPBE": 4.37}, {"member": "one S vacancy in the upper face", "rev-vdW-DF2": 5.41, "r²SCAN+rVV10": 5.08, "RPBE": 4.24}, {"member": "two S vacancies, one in each face and as close as they can be", "rev-vdW-DF2": 6.64, "r²SCAN+rVV10": 6.29, "RPBE": 5.45}], "agreement": {"margin": 0.1, "all methods": {"on_each_member's_sign": {"agree": 3, "disagree": 0}, "on_each_pair's_order": {"agree": 2, "disagree": 1}}, "r²SCAN+rVV10 against rev-vdW-DF2": {"on_each_member's_sign": {"agree": 3, "disagree": 0}, "on_each_pair's_order": {"agree": 2, "disagree": 0, "too_close_to_tell": 1}, "mean_difference": -0.453, "mean_absolute_difference_as_percent_of_the_mean_size": 7.8, "mean_absolute_difference_in_changes_between_members_as_percent_of_their_mean_size": 28.5}, "RPBE against rev-vdW-DF2": {"on_each_member's_sign": {"agree": 3, "disagree": 0}, "on_each_pair's_order": {"agree": 2, "disagree": 0, "too_close_to_tell": 1}, "mean_difference": -1.15, "mean_absolute_difference_as_percent_of_the_mean_size": 19.7, "mean_absolute_difference_in_changes_between_members_as_percent_of_their_mean_size": 7.3}}}]}